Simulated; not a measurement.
{"formula": "CaBr2", "space_group": "P4_2/mnm", "property": "Bader charges", "method": {"name": "r²SCAN+rVV10, with Bader's analysis of the density", "program": "our DFT code", "known_error": "In our tests on over 100 crystals, our DFT code's and VASP's mean charges of an element differed by 0.01 e in the median, and by about 0.3 e at most, in perchlorates, where our DFT code's match a calculation with all the electrons."}, "notes": ["A Bader charge is not an oxidation state: in a salt it's usually smaller, and in an alloy it also counts how the atoms share the space.", "Our own script averages the atoms' charges, and gives any maximum of the density on a bond between two like atoms of a non-metal or metalloid to those atoms.", "The remaining notes are on the crystal's structure and ground state.", "A measured crystal that otherwise matches it is reported with a distortion to a lower symmetry, which the calculated one lacks.", "A real form can lie above another if it is made at high pressure or temperature. DFT can also misrank two forms, as r²SCAN puts rutile above anatase, and hcp Co above bcc.", "The gap of a halide in r²SCAN+rVV10 is typically 25 to 35% too narrow, by our tests."], "caution": "The crystal's structure or ground state is in some doubt; see the notes after the results.", "structure": {"cell": {"a": 6.761, "c": 4.334}, "sites": [["Ca", "2a", 0, 0, 0], ["Br", "4f", 0.3013, 0.3013, 0]], "relaxed_in": "r²SCAN+rVV10", "starting_structure": "a calculated one from the Materials Project"}, "values": {"mean_charges_e": {"Ca": 1.58, "Br": -0.79}, "mean_basin_volumes_Å3": {"Ca": 13.8, "Br": 42.6}}, "ground_state": {"method": "r²SCAN+rVV10", "program": "our DFT code", "energy_above_hull_meV_per_atom": 12, "magnetic_order": "none"}, "notes_on_the_results": {"notes": ["The remaining notes are on the crystal's structure and ground state.", "The crystal lies 12 meV per atom above another structure of this formula, one from Alexandria in space group R-3m.", "Another structure of this formula, a measured one (COD 4031227) in space group Pnnm, lies 6 meV per atom below the crystal."]}, "run_times": {"this_property": ["Our DFT code, r²SCAN+rVV10 single point with Bader charges (6 atoms, 192 k-points): 10 s on 4 vCPUs (AMD EPYC)."]}}